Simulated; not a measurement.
{"title": "Selective deposition: a molecule's loss from a full layer of MeSO₃H [methanesulfonic acid] on bare Ru(0001), by heat", "notation": "A star marks what is bound to the surface. Where an atom or a bond is called the face's, it may be the layer's.", "scope": "Only a few sorts of loss were searched, and “the by-product” is whatever leaves the layer. The molecule's going back as it came isn't among them. What a scission leaves on the metal wasn't followed further. No other isomer of what leaves was searched.", "series": [{"series": "Selective deposition: a molecule's loss from a layer of MeSO₃H [methanesulfonic acid] on each surface, by heat", "what_changes": "the surface"}, {"series": "Selective deposition: a molecule's loss from a layer of each inhibitor on bare Ru(0001), by heat", "what_changes": "the inhibitor"}], "method": {"slab": "The slab was cut from the bulk crystal, with 4 atomic layers. The lowest 2 are held at the bulk's places. Its pattern was then repeated in a wider cell. It carries a layer of CH₃SO₃ from MeSO₃H, held by O–Ru bonds (MeSO₃H → CH₃SO₃* + ½ H₂), with 9 in the cell, or 5.7 per nm². Learned potentials proposed that packing, and it's full by our own criterion. For each sort of loss up to three molecules were tried, from the half that the potential finds better held (or the nearest pairs, for a disulfide), and the easiest is given. A weaker one may go sooner, and the last ones later. For this record DFT relaxed all but the 50 held atoms of the slab's 172 (Ru₁₀₀C₉H₂₇S₉O₂₇), in a periodic cell of 13.49 by 13.49 Å at 120° (1.57 nm²) that is 27.5 Å high.", "dft": "Plane-wave PAW DFT, with a cutoff of 540 eV (around which the plane waves fade out), a 2×2 mesh of k-points shifted from Γ by 0.5 and 0.5 of a step, Gaussian smearing of 0.2 eV and a dipole correction. Structures were converged on r²SCAN+rVV10's own forces, to 0.03 eV/Å unless a doubt says otherwise, by our optimiser, in which a learned potential only chooses the next point. Each energy is then a single point with a search for lower electronic states, magnetic ones included. The values in optB88-vdW, rev-vdW-DF2 and RPBE are such single points on r²SCAN+rVV10's structures, and not those methods' own minima or saddles. RPBE has no dispersion term, so can put a state that dispersion binds, as it does a large adsorbed molecule, far too high.", "search_for_reactions": "The sorts of reaction were chosen by rule, from the molecule's groups and the face's sites. Each was searched with the potential PET-MAD (PET-MAD-S 1.6, learned from r²SCAN without spin), with D3(BJ) added, from many conformers at a few sites of each kind, by climbing from half-made bonds and by driving them. DFT followed the likeliest paths of the likeliest sorts, going by their tops and by how firmly their products are held. A product is its own path's, and a lower one may lie at another site. A saddle has a negative curvature in DFT, and was followed down on both sides. No barrier was searched for between the layer and a path's own start. A lower path, or another reaction altogether, may exist.", "warnings": "The optimiser's points go through the program's interface for dynamics, which can warn of a trajectory's energy whenever the search jumps to an unrelated structure. A real change of electronic state at a given structure shows against its single point, and is then listed as a doubt.", "states": "All of these are r²SCAN+rVV10's, unless a key names another method. An atom's number is its place in the cell, and a bonded neighbour is any atom within about 1.3 times the sum of the covalent radii, which at a saddle can be a mere contact. Energies count from the surface before the step, with any arriving gas far away. An imaginary wavenumber is from DFT's curvature along a direction that the optimiser's model gave, so its size is a lower limit. Atoms' moments are Hirshfeld's. The dipole is the whole cell's, and is positive where its positive end is on top. Lists of vibrations hold the other atoms still, and so can give a smaller imaginary one. Positions are those of the molecule and the atoms that hold it, with the vacuum along +z."}, "known_errors": ["This method's transition states missed our check against measurements: r²SCAN+rVV10 put 18 of 19, mostly of small molecules on silicon and metals, lower against the gas than experiments do, and was off by 0.38 eV on average (76% of their mean size, or 3.7 decades in a rate at 250 °C), and rev-vdW-DF2 by 0.30 eV (59%). A second check judged r²SCAN+rVV10's mean errors by pass marks that we fixed beforehand. Its measurements are mostly of small molecules, and its desorptions mostly of weakly bound ones, near 200 K. The 55 free-energy barriers to desorption from metals were 22% off, mostly too high, which passes, but is no better than guessing one value for all (rev-vdW-DF2 was 30% off, mostly too low, and misses). Without Au and Ag r²SCAN+rVV10's error is 32%, which would miss. The 31 on bare oxides and graphite were 18% off, which passes (rev-vdW-DF2 was 29% off, and misses). The 20 prefactors of desorption were 1.5 decades off, mostly too high, which only just passes, but is no better than guessing one value for all. The 16 free-energy barriers to a first reaction on metals were 26% off, mostly too low, which misses (rev-vdW-DF2 was 26% off, mostly too low, and misses). The 14 free-energy barriers to a layer's decomposition on metals were 51% off, mostly too high, which misses, and is no better than guessing one value for all (rev-vdW-DF2 was 50% off, and misses). The worst was four times too high, in a perfect layer that left its fragments no free site, and 3 more layers gave no value. The 10 chances that a precursor reacts at a collision were 4.2 decades off, too high in 8, which misses, and is no better than guessing one value for all (rev-vdW-DF2 was 4.0 decades off, too high in 8, and misses). About half of those references are our estimates from the dose that saturates a face, whereas the calculation is for its best site. The 12 chances that H₂ or CH₄ reacts at a collision with a metal were 1.6 decades off, too high in 12, which passes (rev-vdW-DF2 was 1.0 decades off, too high in 10, and passes). The 43 full layers' densities were 27% off, which misses. On metals the outcome was right for 42 of 43 molecules that react on heating, and 18 of 27 that leave whole, which misses. Another 5 of its slowest cases hadn't ended. No rate was checked for a precursor of Mo, Ru or Hf, on a native oxide, or for any precursor on a layer.", "Outside the rates, energies are electronic ones, extrapolated to no smearing, with no zero-point, thermal or entropy terms and no spin–orbit coupling. They hold for this slab and coverage, and the slab's size wasn't varied for this case.", "The layer is one small, perfect patch, and its neighbours' rearranging adds noise to every energy. A molecule beside a gap, a step or an earlier loss may go much sooner. One that has made further bonds to the face or to its neighbours, which this layer leaves out, may go much later.", "These are calculated steps on ideal slabs, and no forecast of whether or where a film grows, even where the methods agree. A rule that we built on such steps called 22 of 50 published cases of selective deposition rightly (44%), where always saying “no selectivity” gets 25."], "doubts": ["An acid's layer on a metal may also decompose by C–H scission, which wasn't searched, and so may go far sooner than this.", "Some of these results are doubtful; see the notes after them."], "reactions": [{"sort": "S–C scission", "reacting_bonds": {"where_the_path's_search_began": "with the C brought to a Ru atom bonded to one O and nine Ru, for the first molecule that was tried", "bonds_to_break": ["S110–C109"], "pairs_that_the_search_drew_together": ["C109–Ru100"]}, "outcome": "One saddle was found on the path.", "values": [{"quantity": "energy of the highest saddle, from the surface before it", "eV": {"r²SCAN+rVV10": 1.57, "optB88-vdW": 1.26, "rev-vdW-DF2": 1.31, "RPBE": 1.34}, "agreement": "The slab's 3 methods with dispersion agree on the sign, and span 0.31 eV, or 20% of r²SCAN+rVV10's value. RPBE, without dispersion, has the same sign as r²SCAN+rVV10."}, {"quantity": "reaction energy with all the products on the surface, from the surface before it"}], "notes": ["Where two minima follow each other on the path, the saddle between them wasn't located. They can differ in conformation or in bonding."], "states": [{"state": "the path's start", "is": "a minimum", "energy_eV": 0.01, "lengths_Å": {"S110–C109": 1.76, "C109–Ru100": 4.59}}, {"state": "intermediate 1", "is": "a minimum", "energy_eV": 0.0, "lengths_Å": {"S110–C109": 1.77, "C109–Ru100": 4.68}}, {"state": "the saddle", "is": "a saddle", "energy_eV": 1.57, "lengths_Å": {"S110–C109": 2.39, "C109–Ru100": 5.23}, "imaginary_wavenumber_per_cm": 420, "bonded_neighbours_Å": {"Ru100": "O112 2.08, 9 Ru at 2.55 to 2.71", "C109": "H116 1.08, H115 1.08, H114 1.08", "S110": "O111 1.51, O112 1.51, O113 1.52"}, "bader_charges_e": {"Ru100": 0.24, "C109": -0.1, "S110": 2.81}, "moments_muB": {"cell": 0.96, "Ru100": 0.04, "C109": 0.45, "S110": 0.09}, "work_function_eV": 3.0, "dipole_e_Å": 1.79}, {"state": "the path's end", "is": "a minimum", "lengths_Å": {"S110–C109": 3.46, "C109–Ru100": 6.25}, "bonded_neighbours_Å": {"Ru100": "O112 2.04, 9 Ru at 2.55 to 2.71", "C109": "H116 1.08, H114 1.08, H115 1.08", "S110": "O113 1.53, O111 1.53, O112 1.53"}, "bader_charges_e": {"Ru100": 0.27, "C109": -0.14, "S110": 2.62}, "moments_muB": {"cell": 1.0, "Ru100": 0.0, "C109": 0.78, "S110": 0.01}, "work_function_eV": 3.06, "dipole_e_Å": 1.73}], "vibrations_at_its_top": {"method": "r²SCAN+rVV10, harmonic, with imaginary wavenumbers written as negative", "moving_atoms": "CH3O2S", "zero_point_energy_less_the_reactants_eV": -0.18, "wavenumbers_per_cm": [3265, 3254, 3084, 1403, 1386, 946, 905, 785, 586, 573, 563, 524, 394, 372, 335, 266, 194, 150, 121, 44, -416]}, "positions_Å": {"the saddle": "Ru100 -4.05 10.12 12.29; C109 -6.22 10.15 17.05; S110 -5.48 9.38 14.91; O111 -6.69 10.07 14.32; O112 -4.25 10.07 14.36; O113 -5.45 7.95 14.40; H114 -7.19 9.68 16.98; H115 -6.16 11.18 16.71; H116 -5.51 9.81 17.79", "the path's end": "Ru100 -4.05 10.12 12.28; C109 -7.48 10.50 17.50; S110 -5.45 9.36 14.94; O111 -6.66 10.06 14.33; O112 -4.23 10.04 14.32; O113 -5.44 7.95 14.34; H114 -8.18 10.26 18.29; H115 -7.76 10.49 16.46; H116 -6.45 10.69 17.77"}}, {"sort": "S–O scission", "equation": "CH₃O₃S* → CH₃O₂S* + O*", "reacting_bonds": {"where_the_path's_search_began": "with the S brought to a Ru atom bonded to one O and nine Ru, for the second molecule that was tried", "bonds_to_break": ["S102–O103"], "pairs_that_the_search_drew_together": ["S102–Ru89"]}, "outcome": "One saddle was found on the path.", "values": [{"quantity": "energy of the highest saddle, from the surface before it", "eV": {"r²SCAN+rVV10": 1.93, "optB88-vdW": 1.47, "rev-vdW-DF2": 1.5, "RPBE": 1.6}, "agreement": "The slab's 3 methods with dispersion agree on the sign, and span 0.46 eV, or 24% of r²SCAN+rVV10's value. RPBE, without dispersion, has the same sign as r²SCAN+rVV10."}, {"quantity": "reaction energy with all the products on the surface, from the surface before it"}], "states": [{"state": "the saddle", "is": "a saddle", "energy_eV": 1.93, "lengths_Å": {"S102–O103": 1.96, "S102–Ru89": 3.07}, "imaginary_wavenumber_per_cm": 421, "bonded_neighbours_Å": {"Ru89": "O105 2.08, 9 Ru at 2.54 to 2.71", "S102": "O104 1.50, O105 1.50, O103 1.96, C101 1.84", "O103": "Ru94 1.82, S102 1.96"}, "bader_charges_e": {"Ru89": 0.23, "S102": 2.34, "O103": -0.75}, "work_function_eV": 2.79, "dipole_e_Å": 1.97}, {"state": "the path's end", "is": "a minimum", "energy_eV": 1.64, "lengths_Å": {"S102–O103": 2.4, "S102–Ru89": 3.16}, "bonded_neighbours_Å": {"Ru89": "O105 2.05, 9 Ru at 2.55 to 2.72", "S102": "O104 1.53, O105 1.53, C101 1.83", "O103": "Ru94 1.72"}, "bader_charges_e": {"Ru89": 0.27, "S102": 2.05, "O103": -0.7}, "work_function_eV": 2.93, "dipole_e_Å": 1.85}]}], "rates": {"about": "Rates are by transition-state theory, from each named method's energies on r²SCAN+rVV10's structures, with a value for each temperature. The spread is the range of the methods' logarithms. rev-vdW-DF2 and optB88-vdW are close kin, so their agreement shows little. Gases are ideal, with their translation, rigid rotation, symmetry number and spin. Calculated vibrations are r²SCAN+rVV10's harmonic ones, of the whole molecule and of the surface's light atoms that it engages. A small imaginary one counts as real, and any under 50 cm⁻¹ is raised to that. Estimated vibrations come from a rule of ours, which turns a gas's rigid motions into soft vibrations and is fitted to calculated ones, so their prefactors are only typical ones. On 919 calculated states, most of them outside that fit, it misses the free energy's thermal part by 12% on average (about 13-fold in a rate at 280 °C), and by far more with bulky ligands, so it's shifted to match a like calculated state where there is one. “At once” marks a constant over kT/h, about 10¹³ s⁻¹, where this theory fails and no spread is given. A reaction's rate is how fast an unreacted site is converted for good, if that were its only reaction. A product can fall back until its by-product leaves, or until a further step uses it up, which is assumed to take a second. Only the time that a site spends unreacted is counted, so a rate can exceed that step's. Tunnelling, other conformers and a weakly bound molecule's free gliding are left out, so the spread isn't the whole error. These are single steps on an ideal face, and not rates of growth.", "celsius": [150, 250, 350, 450], "reactions": [{"note": "By r²SCAN+rVV10 at 150 °C its product mostly falls back, so its rate rests on the assumed further step, and would be higher if that is quicker, as when its parts move apart on the metal or one of them desorbs.", "vibrations": "calculated and estimated", "over_its_transition_state": {"log10_prefactor_per_second_at_250_C": 15.0, "arrhenius_activation_energy_eV_at_250_C": {"r²SCAN+rVV10": 1.48, "rev-vdW-DF2": 1.22}, "log10_rate_constant_per_second": {"r²SCAN+rVV10": [-2.6, 0.7, 3.0, 4.7], "rev-vdW-DF2": [0.5, 3.2, 5.1, 6.5], "optB88-vdW": [1.0, 3.7, 5.5, 6.8], "spread": [3.6, 3.0, 2.5, 2.1]}}}, {"equation": "CH₃O₃S* → CH₃O₂S* + O*", "note": "By r²SCAN+rVV10 at 150 °C its product mostly falls back, so its rate rests on the assumed further step, and would be higher if that is quicker, as when its parts move apart on the metal or one of them desorbs.", "vibrations": "estimated", "over_its_transition_state": {"log10_prefactor_per_second_at_250_C": 15.0, "log10_rate_constant_per_second": {"r²SCAN+rVV10": [-7.0, -2.8, 0.1, 2.2], "rev-vdW-DF2": [-1.8, 1.4, 3.6, 5.2], "optB88-vdW": [-1.5, 1.6, 3.8, 5.4], "spread": [5.5, 4.4, 3.7, 3.2]}}}]}, "notes_on_the_results": {"doubts": ["In CH₃O₃S* → CH₃* + O₃S* nothing was followed to the gas. Its products lie where the path ended, which may be far above their lowest places. So the molecule may decompose nearly as fast as it crosses that top.", "In CH₃O₃S* → CH₃O₂S* + O* nothing was followed to the gas. Its products lie where the path ended, which may be far above their lowest places. So the molecule may decompose nearly as fast as it crosses that top."]}, "run_times": ["r²SCAN+rVV10 relaxation, with the learned potential PET-MAD choosing the steps (172 atoms): 293 s on 16 vCPUs (AMD EPYC).", "r²SCAN+rVV10 single point, with a search for lower electronic states, 7 runs (172 atoms): 1,968 to 6,114 s each on 16 vCPUs (AMD EPYC, Intel Xeon).", "search for the step's paths with the learned potential PET-MAD and D3(BJ), 2 runs (172 atoms): 2,016 to 4,331 s each on 32 vCPUs (AMD EPYC, Intel Xeon).", "r²SCAN+rVV10 search for saddles and their ends in the DFT code, with the learned potential PET-MAD choosing the steps, 2 runs (172 atoms): 3,762 to 9,867 s each on 16 vCPUs (AMD EPYC, Intel Xeon).", "rev-vdW-DF2 single point, with a search for lower electronic states (172 atoms): 862 s on 16 vCPUs (AMD EPYC).", "optB88-vdW single point, with a search for lower electronic states (172 atoms): 1,035 s on 16 vCPUs (AMD EPYC).", "RPBE single point, with a search for lower electronic states (172 atoms): 1,114 s on 16 vCPUs (AMD EPYC).", "rev-vdW-DF2 single points on 2 structures in the DFT code, with a search for lower electronic states (172 atoms): 1,862 s on 16 vCPUs (AMD EPYC).", "a run of the DFT code that needed more memory (172 atoms): 940 s on 16 vCPUs (AMD EPYC).", "optB88-vdW single points on 2 structures in the DFT code, with a search for lower electronic states, 2 runs (172 atoms): 992 to 1,166 s each on 32 vCPUs (AMD EPYC, Intel Xeon).", "RPBE single points on 2 structures in the DFT code, with a search for lower electronic states (172 atoms): 2,264 s on 16 vCPUs (AMD EPYC).", "r²SCAN+rVV10 search for saddles and their ends in the DFT code, with the learned potential PET-MAD choosing the steps (172 atoms): 20,605 s on 32 vCPUs (Intel Xeon).", "r²SCAN+rVV10 single point, with a search for lower electronic states, 4 runs (172 atoms): 796 to 1,422 s each on 32 vCPUs (AMD EPYC, Intel Xeon).", "rev-vdW-DF2 single points on 2 structures in the DFT code, with a search for lower electronic states (172 atoms): 1,181 s on 32 vCPUs (Intel Xeon).", "RPBE single points on 2 structures in the DFT code, with a search for lower electronic states (172 atoms): 2,015 s on 32 vCPUs (Intel Xeon).", "r²SCAN+rVV10 force constants by finite differences in the DFT code (172 atoms): 11,805 s on 32 vCPUs (Intel Xeon).", "r²SCAN+rVV10 force constants by finite differences in the DFT code (172 atoms): 3,230 s on 16 vCPUs (AMD EPYC)."]}